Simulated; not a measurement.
{"formula": "KNa2MgH5", "space_group": "Immm", "property": "relaxed structure and formation energy", "method": {"name": "r²SCAN", "program": "dft", "known_error": "On compounds other than oxides and halides in our tests, it missed measured formation enthalpies by 0.06 eV per atom and volumes by 1.6% on average. Its competing phases and elements may have used any of our builds. Put on one zero, their energies agreed within 0.13 meV per atom in nine of ten, but about one magnetic run in fifty ended in another state."}, "notes": ["A learned potential took the relaxation's first steps, and DFT finished it. No distortion of lower symmetry was looked for, except any that an order of spins or orbitals brings, so the crystal may be unstable against one.", "The hull is built from a list of measured and predicted phases of these elements, in the same method. Most of those were relaxed by a learned potential and then loosely by DFT, which in a few left the potential's cell as it was.", "The formation energy leaves out zero-point energy, which matters with so much hydrogen.", "A label such as H1 counts that element's sites, in the structure's order.", "The formation energy is relative to bcc K, bcc Na, hcp Mg and H₂ molecules.", "Our list of phases has no other structure of this formula, so none was compared.", "The gap in r²SCAN is typically 20 to 30% too narrow, by our tests."], "structure": {"cell": {"a": 3.821, "b": 5.875, "c": 11.141}, "sites": [["K", "2a", 0, 0, 0], ["Na", "4j", 0.5, 0, 0.2839], ["Mg", "2c", 0.5, 0.5, 0], ["H", "2d", 0.5, 0, 0.5], ["H", "8l", 0, 0.2318, 0.3689]], "relaxed_in": "r²SCAN", "before_relaxation": {"source": "a calculated one from the Alexandria database", "space_group": "Immm", "cell": {"a": 3.83, "b": 5.864, "c": 11.124}, "sites": [["K", "2a", 0, 0, 0], ["Na", "4j", 0.5, 0, 0.2831], ["Mg", "2c", 0.5, 0.5, 0], ["H", "2d", 0.5, 0, 0.5], ["H", "8l", 0, 0.233, 0.3687]]}}, "values": {"formation_energy_eV_per_atom": -0.304, "energy_above_hull_meV_per_atom": 24, "cohesive_energy_eV_per_atom": 2.13, "band_gap_eV": 3.46, "gap_is_direct": false, "least_direct_gap_eV": 3.98, "density_g_per_cm3": 1.52, "volume_Å3_per_atom": 13.9, "magnetic_order": "none", "dimensions_of_bonding": 3, "is_polar": false, "nearest_neighbours_Å": {"Mg–H": 1.91, "Na–H": 2.32, "K–H": 2.87}, "neighbours": {"K": "10 H (8 at 2.87 and 2 at 2.94 Å)", "Na": "7 H (2 at 2.32, 1 at 2.41 and 4 at 2.53 Å)", "Mg": "6 H (2 at 1.91 and 4 at 2.00 Å) [MgH₆ octahedron, angles 86 to 94°]", "H1": "2 Mg at 1.91 Å (180° apart), 2 Na at 2.41 Å and 2 K at 2.94 Å", "H2": "1 Mg at 2.00 Å, 3 Na (1 at 2.32 and 2 at 2.53 Å) and 2 K at 2.87 Å"}, "shortest_distances_of_other_pairs_Å": {"Na–Mg": 3.07, "K–Mg": 3.5, "Na–Na": 3.58, "K–Na": 3.7, "K–K": 3.82, "Mg–Mg": 3.82}, "lowest_mixture_of_other_formulas": [{"formula": "KMgH3", "space_group": "Pm-3m", "share_of_atoms": 0.556, "formation_energy_eV_per_atom": -0.359, "structure_is_from": "the Materials Project"}, {"formula": "NaH", "space_group": "Fm-3m", "share_of_atoms": 0.444, "formation_energy_eV_per_atom": -0.288, "structure_is_from": "the Materials Project"}], "energy_above_that_mixture_meV_per_atom": 24}, "notes_on_the_results": {"notes": ["Through its 7 H, Na shares faces with 2 Mg, edges with 6 Na, and corners with 1 Na and 2 Mg. Through its 6 H, Mg shares faces with 4 Na, and corners with 4 Na and 2 Mg (Mg–H–Mg 180°). That count leaves out K.", "No moments survive from a start with parallel spins.", "The band gap is indirect, from a point near k = (0.33, 0, 1) to a point near k = (0.33, 0, 0). The least direct gap lies at a point near k = (0.39, 0, 0). Here k is in the reciprocal axes of the conventional cell."]}, "run_times": {"relaxation_and_ground_state": ["The learned potential PET-MAD, first guess at the structure, which DFT may not use (9 atoms): 12 s on 4 vCPUs (AMD EPYC).", "r²SCAN single point, 2 runs (9 atoms): 7 s (64 k-points, spin-polarised) and 7 s (320 k-points) on 4 vCPUs (Intel Xeon).", "r²SCAN relaxation (9 atoms, 64 k-points, 5 steps): 9 s on 4 vCPUs (Intel Xeon).", "r²SCAN single point with band energies, 3 runs (9 atoms, 64 k-points): from 4 s (bands at 20 k-points) to 6 s (bands at 35 k-points) on 4 vCPUs, summing to 16 s.", "Together these used 3.4 vCPU-minutes."]}}